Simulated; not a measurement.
{"formula": "Y7Ru2Te2", "space_group": "Imm2", "property": "electric field gradients and quadrupole couplings", "method": {"name": "r²SCAN", "program": "dft", "known_error": "In our tests on 74 crystals, none a known magnet or with a U, 83 quadrupole couplings lay typically 10% from the measured ones, but small ones can be far off, and in four salts with nearly degenerate d orbitals Fe's Mössbauer splittings were mostly 1.6 to 3 times too large."}, "notes": ["The gradients are for atoms at rest. Vzz is the tensor's principal value of largest size. A coupling is the size of eQVzz/h, for the isotope's tabulated quadrupole moment Q (Stone, IAEA, INDC(NDS)-0833, 2021). A site's number counts its element's sites in the structure's order.", "Spin–orbit coupling is left out, which can move the gradients at and beside Te. In our tests it moved some heavy elements' by next to nothing, and Bi's in Bi₂Se₃ by over half.", "The gradients are those of the magnetic state, whose order, uneven filling of the orbitals or slight distortion can give a site a gradient or an asymmetry that the structure's symmetry forbids. Where it makes a site's atoms differ, the largest is given. An NQR line leaves out the hyperfine field of that order, which would split it.", "The remaining notes are on the crystal's structure and ground state.", "r²SCAN can give a metal moments that are too large, or that the real one lacks, and can choose the wrong order."], "caution": "Some of these results are doubtful; see the notes after them.", "values": {"sites": {"Y1": {"Vzz_1e21_V_per_m2": -2.17, "asymmetry": 0.1}, "Y2": {"Vzz_1e21_V_per_m2": 5.62, "asymmetry": 0.31}, "Y3": {"Vzz_1e21_V_per_m2": 2.55, "asymmetry": 0.95}, "Y4": {"Vzz_1e21_V_per_m2": 1.98, "asymmetry": 0.58}, "Ru": {"Vzz_1e21_V_per_m2": -7.39, "asymmetry": 0.99, "isotope": "101Ru", "quadrupole_coupling_size_MHz": 82.2, "highest_NQR_line_MHz": 21.8}, "Te1": {"Vzz_1e21_V_per_m2": -9.2, "asymmetry": 0.36}, "Te2": {"Vzz_1e21_V_per_m2": 4.43, "asymmetry": 0.95}}}, "structure": {"cell": {"a": 3.98, "b": 15.972, "c": 9.331}, "sites": [["Y", "2a", 0, 0, 0], ["Y", "4d", 0, 0.1334, 0.4117], ["Y", "4d", 0, 0.3155, 0.621], ["Y", "4d", 0, 0.3493, 0.2565], ["Ru", "4d", 0, 0.2407, 0.9274], ["Te", "2a", 0, 0, 0.6627], ["Te", "2b", 0, 0.5, 0.7593]], "relaxed_in": "r²SCAN", "starting_structure": "a calculated one from the Open Quantum Materials Database"}, "ground_state": {"method": "r²SCAN", "program": "dft", "energy_above_hull_meV_per_atom": 2, "magnetic_order": "ferromagnetic"}, "notes_on_the_results": {"notes": ["By Löwdin's projections, Ru's d orbitals hold 7.59 electrons, and dxy + dx²−y² − (dxz + dyz)/2 − dz² is +0.03, with z along the axis of Vzz. These counts move charge from anions to cations, so they compare only between sites with like neighbours, and to about 0.03 electron. A positive imbalance makes Vzz more positive, but uneven p orbitals, which aren't counted, often outweigh it.", "At Y1, Y2, Y3, Y4, Te1 and Te2, a coarser mesh of k-points may change the gradient by up to a quarter, or by 0.04 × 10²¹ V/m² where it is small.", "Where the asymmetry is near 1, Vzz's sign and axis say little."]}, "run_times": {"this_property": ["r²SCAN single point with electric field gradients, 2 runs (11 atoms, spin-polarised): 84 s (320 k-points) and 2.6 min (640 k-points) on 16 vCPUs (AMD EPYC).", "r²SCAN single point (11 atoms, 640 k-points, spin-polarised): 3.0 min on 16 vCPUs (AMD EPYC).", "Together these used 1.9 vCPU-hours."]}}